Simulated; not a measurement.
{"formula": "EuO(NO3)", "space_group": "Aem2", "property": "one free layer's structure and bands, and the energy to peel it off the crystal", "method": {"name": "r²SCAN+rVV10, with HSE06 for the gap that is marked so", "program": "dft", "known_error": "Layers with moments or a Hubbard U are all but untested against measurement, and in our tests of r²SCAN+rVV10 on others its exfoliation energies lay within the wide scatter of measurements for three crystals and 35% under the one measurement for a fourth, the gaps of 11 monolayers were on average a fifth narrower than tunnelling spectra give on a substrate (which itself narrows them), and the ionisation energies of three dichalcogenides were within 0.15 eV of the usual values on a substrate, so that with the narrow gaps their affinities came out 0.4 to 0.6 eV too large, while wide-gap BN's ionisation energy was 1.5 eV too small. Those tests were all without HSE06."}, "notes": ["The f electrons may fill other orbitals in each run in HSE06, which isn't checked, so those gaps are less sure.", "The layer's values leave out spin–orbit coupling.", "The free layer keeps the order of spins that it has within the crystal, and no other was tried.", "With f moments and little or no gap, the free layer can settle with other f orbitals filled than the crystal has, which isn't checked directly, and which probably made an exfoliation energy about 75% too large in one test.", "The shortest contact between the crystal's layers is N–O.", "The layer was relaxed with about 14 Å of vacuum between its images, keeping its symmetry, and wasn't tested for distortions or unstable vibrations. Its cell is converged to about 0.3% by its stress, with any steps made between relaxations in fixed cells.", "The space group and the ground state are the bulk crystal's, as are the sizes of the errors in the later notes, though their warnings about the method hold for the layer too.", "The remaining notes are on the crystal's structure and ground state.", "r²SCAN puts Eu's filled 4f levels too high, which narrows the gap of a compound of divalent Eu or closes it, and its volume can be 5% too small. It also binds trivalent Eu too weakly, by about 0.6 eV for each Eu atom beyond its usual error, in our test against measurement.", "Beside the open 4f shell of trivalent Ce, Eu or Yb, the gap in r²SCAN+rVV10 usually opens at the 4f levels, and was 4 to 8 times too narrow in our tests on five oxides.", "r²SCAN+rVV10 can choose the wrong magnetic order, or give one to a crystal that really has none."], "caution": "Some of these results are doubtful; see the notes after them.", "structure": {"free_layer": {"layer_group_in_its_standard_setting": "cm2e", "cell": {"a": 3.927, "b": 3.927, "gamma": 91.78}, "columns": ["element", "x", "y", "height_Å", "moment_within_its_sphere_μB"], "atoms": [["Eu", 0.7509, 0.7491, -1.197, 5.96], ["Eu", 0.2509, 0.2491, 1.197, 5.96], ["N", 0.3891, 0.1109, -3.412, 0.0], ["N", 0.8891, 0.6109, 3.412, 0.0], ["O", 0.2835, 0.2165, -4.442, -0.01], ["O", 0.2554, 0.8491, -2.807, -0.01], ["O", 0.6509, 0.2446, -2.807, -0.01], ["O", 0.2579, 0.7421, 0.0, -0.12], ["O", 0.7579, 0.2421, 0.0, -0.12], ["O", 0.1509, 0.7446, 2.807, -0.01], ["O", 0.7554, 0.3491, 2.807, -0.01], ["O", 0.7835, 0.7165, 4.442, -0.01]], "relaxed_in": "r²SCAN+rVV10"}, "bulk_crystal": {"cell": {"a": 9.531, "b": 5.537, "c": 5.645}, "sites": [["Eu", "4c", 0.1247, 0.25, 0], ["N", "4c", 0.352, 0.25, 0.3714], ["O", "4a", 0, 0, 0.242], ["O", "4c", 0.4556, 0.25, 0.4894], ["O", "8d", 0.2914, 0.0551, 0.3008]], "relaxed_in": "r²SCAN+rVV10", "starting_structure": "a calculated one, made by putting other elements into a structure from the Materials Project or the Crystallography Open Database and relaxing it with the learned potential PET-OMat"}}, "values": {"exfoliation_energy_meV_per_Å2": 18.2, "exfoliation_energy_meV_per_atom": 24, "layer_band_gap_eV": 0.11, "layer_gap_is_direct": true, "layer_valence_top_at": "Γ", "layer_conduction_bottom_at": "Γ", "layer_band_gap_hse06_eV": 3.02, "layer_ionisation_energy_eV": 7.33, "layer_electron_affinity_eV": 7.22, "layer_magnetic_order": "ferromagnetic", "layer_net_moment_μB_per_formula_unit": 6.0, "layer_thickness_between_outermost_nuclei_Å": 8.88, "layer_strain_when_freed_percent": {"least": -1.3, "greatest": -0.1}, "layer_spacing_in_the_crystal_Å": 9.53, "shortest_contact_between_layers_Å": 2.83}, "ground_state": {"method": "r²SCAN+rVV10", "program": "dft", "energy_above_hull_meV_per_atom": 0, "magnetic_order": "ferromagnetic", "kind_of_order_is_decided_in_this_method": false}, "notes_on_the_results": {"notes": ["Where the edges lie is less sure than the gap, since other valleys may come close.", "In HSE06, by the DFT code, at the same positions and without spin–orbit coupling, the layer's gap is 3.02 eV. The crystal's gap in HSE06 is 3.05 eV.", "The remaining notes are on the crystal's structure and ground state.", "Its Eu has a moment of about 6 μB, which marks it as trivalent, or nearly so. The real trivalent ion has no moment in its ground state, since its orbital moment, which is left out here, cancels its spin. r²SCAN+rVV10 also puts its one empty majority-spin 4f level at or just above the Fermi level, which closes any real gap or makes it far too narrow.", "The magnetic order is undecided, since the lowest states are too close to rank with confidence."]}, "run_times": {"this_property": ["r²SCAN+rVV10 single point, 3 runs (12 atoms, 256 k-points, spin-polarised): 25 to 46 s each on 16 vCPUs, summing to 1.8 min.", "r²SCAN+rVV10 single point, 2 runs (12 atoms, 64 k-points, spin-polarised, cell with vacuum): 54 to 59 s each on 4 vCPUs (Intel Xeon).", "r²SCAN+rVV10 relaxation in a fixed cell, 4 runs (12 atoms, 64 k-points, spin-polarised, cell with vacuum): from 12 s (6 steps) to 41 s (5 steps) on 16 vCPUs, summing to 94 s.", "r²SCAN+rVV10 single point with band energies, 2 runs (12 atoms, 64 k-points, spin-polarised, cell with vacuum): 16 s (bands at 9 k-points) and 55 s (bands at 98 k-points) on 16 vCPUs (Intel Xeon).", "HSE06 single point with band energies, 2 runs (12 atoms, bands at 1 k-point, spin-polarised): 36 s (64 k-points) and 66 s (36 k-points, cell with vacuum) on 16 vCPUs (Intel Xeon).", "Together these used 1.8 vCPU-hours."]}}